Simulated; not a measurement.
{"formula": "In2NbBr4Cl2", "space_group": "C2/m", "property": "relaxed structure and formation energy", "method": {"name": "r²SCAN+rVV10", "program": "dft"}, "notes": ["A learned potential took the relaxation's first steps, and DFT finished it. No distortion of lower symmetry was looked for, except any that an order of spins or orbitals brings, so the crystal may be unstable against one.", "The hull is built from a list of measured and predicted phases of these elements, in the same method. Most of those were relaxed by a learned potential and then loosely by DFT, which in a few left the potential's cell as it was.", "In our tests the cohesive energies of 22 transition metals missed by 0.4 eV per atom on average, and a compound carries its elements' errors in proportion.", "Our list of phases has no other structure of this formula, so none was compared.", "Its gap is called direct or indirect in the zone of the magnetic cell, which is twice as large as the crystal's primitive cell and folds its bands.", "Without a U, the gap in r²SCAN+rVV10 of a compound with moments on an open d shell can be several times too narrow.", "r²SCAN+rVV10 can choose the wrong magnetic order, or give one to a crystal that really has none."], "structure": {"cell": {"a": 11.906, "b": 7.439, "c": 7.601, "beta": 128.9}, "sites": [["In", "4i", 0.248, 0, 0.7481], ["Nb", "2a", 0, 0, 0], ["Br", "8j", 0.0359, 0.2458, 0.7953], ["Cl", "4i", 0.2499, 0, 0.3031]], "relaxed_in": "r²SCAN+rVV10", "before_relaxation": {"source": "a calculated one from the Alexandria database", "space_group": "C2/m", "cell": {"a": 12.539, "b": 7.597, "c": 7.684, "beta": 126.57}, "sites": [["In", "4i", 0.2506, 0, 0.7681], ["Nb", "2a", 0, 0, 0], ["Br", "8j", 0.0474, 0.2422, 0.8113], ["Cl", "4i", 0.2296, 0, 0.304]]}}, "values": {"formation_energy_eV_per_atom": -1.079, "energy_above_hull_meV_per_atom": 60, "cohesive_energy_eV_per_atom": 3.37, "band_gap_eV": 0.33, "gap_is_direct": false, "least_direct_gap_eV": 0.57, "density_g_per_cm3": 4.52, "volume_Å3_per_atom": 29.1, "magnetic_order": "antiferromagnetic", "kind_of_order_is_decided_in_this_method": true, "net_moment_μB_per_formula_unit": 0.0, "dimensions_of_bonding": 3, "is_polar": false, "nearest_neighbours_Å": {"Nb–Cl": 2.36, "Nb–Br": 2.6, "In–Br": 3.32}, "neighbours": {"In": "8 Br (4 at 3.32, 2 at 3.73 and 2 at 3.78 Å)", "Nb": "2 Cl at 2.36 Å (180° apart) and 4 Br at 2.60 Å [NbCl₂Br₄ octahedron]", "Br": "1 Nb at 2.60 Å and 4 In (2 at 3.32, 1 at 3.73 and 1 at 3.78 Å)", "Cl": "1 Nb at 2.36 Å"}, "shortest_distances_of_other_pairs_Å": {"In–Cl": 3.4}, "lowest_mixture_of_other_formulas": [{"formula": "In7Br9", "space_group": "Pa-3", "share_of_atoms": 0.395, "formation_energy_eV_per_atom": -0.812, "structure_is_from": "the Materials Project"}, {"formula": "Nb3Cl8", "space_group": "P-3m1", "share_of_atoms": 0.306, "formation_energy_eV_per_atom": -1.655, "structure_is_from": "the Materials Project"}, {"formula": "InBr3", "space_group": "C2/m", "share_of_atoms": 0.198, "formation_energy_eV_per_atom": -1.007, "structure_is_from": "the Materials Project"}, {"formula": "Nb3Br8", "space_group": "R-3m", "share_of_atoms": 0.102, "formation_energy_eV_per_atom": -1.123, "structure_is_from": "the Materials Project"}], "energy_above_that_mixture_meV_per_atom": 60}, "notes_on_the_results": {"notes": ["Through its 8 Br, In shares faces with 2 In, edges with 4 In and 4 Nb, and corners with 8 In. Through its 4 Br and 2 Cl, Nb shares edges with 8 In.", "The crystal's strongest bonds, judged by their lengths, formed layers before its relaxation, and now form a three-dimensional network. A bond that joins them, In–Br, has shortened from 4.16 to 3.78 Å.", "The formation energy is relative to fcc In, bcc Nb, solid Br₂ and Cl₂ molecules."], "on_the_method": {"known_error": "On compounds with a large volume per atom in our tests, it missed measured formation enthalpies by 0.06 eV per atom and volumes by 1.7% on average. Its competing phases and elements may have used any of our builds. Put on one zero, their energies agreed within 0.13 meV per atom in nine of ten, but about one magnetic run in fifty ended in another state."}}, "run_times": {"relaxation_and_ground_state": ["The learned potential PET-MAD, first guess at the structure, which DFT may not use (9 atoms): 13 s on 4 vCPUs (Intel Xeon).", "r²SCAN+rVV10 single point, 6 runs (9 atoms): from 12 s (48 k-points, light settings) to 27 s (4×4×4 k-mesh, spin-polarised, light settings) on 4 vCPUs (Intel Xeon), summing to 1.9 min.", "r²SCAN+rVV10 single point, 9 runs (spin-polarised): from 7 s (18 atoms, 24 k-points, light settings) to 14 s (9 atoms, 192 k-points) on 16 vCPUs, summing to 92 s.", "r²SCAN+rVV10 relaxation, 4 runs (spin-polarised): from 12 s (9 atoms, 144 k-points, 2 steps) to 33 s (9 atoms, 4×4×4 k-mesh, 8 steps) on 16 vCPUs, summing to 77 s.", "r²SCAN+rVV10 single point with band energies, 2 runs (18 atoms, 72 k-points, spin-polarised): 34 s (bands at 34 k-points) and 99 s (bands at 147 k-points) on 16 vCPUs (Intel Xeon).", "Together these used 89 vCPU-minutes."]}}